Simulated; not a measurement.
{"formula": "As2SeS2", "space_group": "P2_1/c", "property": "point defect", "of": {"defect": "S on Se's site"}, "method": {"name": "DD-RSH-CAM supercell at one k-point, with the atoms held where r²SCAN+rVV10 left them after a search in PBEsol, and corrected for its size", "program": "VASP 6.6.1, with our DFT code for the band gap and the permittivities, and pydefect 0.10.1 for the correction", "known_error": "This sort of defect wasn't checked systematically, but donors' levels deeper than 0.1 eV were 0.4 eV from measured ones on average, and anion vacancies' 0.2 eV."}, "notes": ["Charges from +2 to −2 were calculated, in a supercell of 60 atoms whose images lie 9.5 Å apart. There, at one mean-value k-point, away from Γ, VASP relaxed 17 defect structures with PBEsol, and then, with r²SCAN+rVV10, the best at each charge that the defect held. A relaxation stops, often at its first step in the second functional, once it is predicted to gain under 4 meV more in the first or 8 meV in the second, and that gain is counted. One that runs out of steps may have up to 50 meV left. The size correction (after Kumagai and Oba) uses a static permittivity of 7.8 to 15.4 by axis.", "An electron that might trap itself beside it wasn't sought. Only the nearest neighbours are listed, so longer bonds may be left out.", "The remaining notes are on the crystal's structure and ground state.", "The gap in r²SCAN+rVV10 is typically 20 to 30% too narrow, by our tests."], "caution": "The crystal's structure or ground state is in some doubt; see the notes after the results.", "values": {"host_band_gap_eV": 1.96, "stable_charges": [0], "transition_levels": []}, "structure": {"cell": {"a": 4.483, "b": 9.458, "c": 11.921, "beta": 107.48}, "sites": [["As", "4e", 0.053, 0.1288, 0.2785], ["As", "4e", 0.2881, 0.673, 0.9833], ["Se", "4e", 0.1802, 0.0825, 0.6633], ["S", "4e", 0.0602, 0.7044, 0.5987], ["S", "4e", 0.3688, 0.6313, 0.3831]], "relaxed_in": "r²SCAN+rVV10", "starting_structure": "a calculated one from the Alexandria database"}, "ground_state": {"method": "r²SCAN+rVV10", "program": "our DFT code", "energy_above_hull_meV_per_atom": 20, "magnetic_order": "none"}, "notes_on_the_results": {"notes": ["VASP then ran DD-RSH-CAM on two of the defect's structures and on the perfect cell, with the atoms held. Those are the states that were stable in r²SCAN or might become so, and the hybrid hasn't tested any other charge. The valence-band top is the perfect cell's highest level, moved by r²SCAN's step from its k-point to the true top, and the gap of 2.0 eV is DD-RSH-CAM's by our DFT code. DD-RSH-CAM's share of exact exchange falls from 100% at short range to 12% at long range, which is the inverse of the crystal's electronic permittivity, and is half way between at 0.4 Å.", "The defect is neutral at every Fermi level, with no level found in the gap. No positive state was found to be stable in the gap (though the crossing (+2/0) lies only 0.04 eV inside the valence band). No negative state was found to be stable in the gap.", "Counting from the valence-band top, the study from r²SCAN+rVV10's energies, in HSE06's gap of 1.8 eV, has no level in the gap.", "At a charge of 0, it has 2 As at 2.30 Å, where Se had 2 As at 2.45 Å.", "The remaining notes are on the crystal's structure and ground state.", "The crystal lies 20 meV per atom above another structure of this formula, one from our own calculations in space group P2_1/c too but with its atoms arranged differently."]}, "run_times": {"this_property": ["Our DFT code, r²SCAN DFPT permittivity and Born charges with their ground state (20 atoms, 48 k-points, further k-points of its own for the field's response): 6 s on one H100 GPU.", "Our DFT code, RPA@r²SCAN dielectric matrix at one q-point with its ground state (20 atoms, 2 k-points, 2,011 empty bands, 150 eV screening cutoff): 66 s on 16 vCPUs (AMD EPYC).", "Our DFT code, DD-RSH-CAM single point (20 atoms, 45 k-points): 4.0 min on 32 vCPUs (AMD EPYC).", "Our DFT code, DD-RSH-CAM's screened stand-in single point with band energies (20 atoms, 45 k-points, bands at 2 k-points): 4.7 min on 32 vCPUs (AMD EPYC).", "Our DFT code, r²SCAN single point, 2 runs (20 atoms): 12 s (20 k-points) and 32 s (84 k-points) on 4 vCPUs (Intel Xeon 6975P-C).", "Our DFT code, r²SCAN single point with band energies, 2 runs (20 atoms, 20 k-points): 24 s (bands at 19 k-points) and 32 s (bands at 63 k-points) on 4 vCPUs.", "Our DFT code, r²SCAN single point with band energies (20 atoms, 48 k-points, bands at 4 k-points): 7 s on 16 vCPUs (AMD EPYC).", "Our DFT code, HSE06 single point with band energies (20 atoms, 45 k-points, bands at 2 k-points): 4.6 min on 32 vCPUs (AMD EPYC).", "Our DFT code, r²SCAN DFPT Γ-point phonons, permittivity and Born charges with their ground state (20 atoms, 48 k-points, further k-points of its own for the field's response): 8 s on one H100 GPU.", "pydefect, finite-size charge corrections, 16 runs: 2 to 3 s each on 4 vCPUs, summing to 34 s.", "Its runs, timed or not, include those on the perfect crystal, and the semilocal search for the defect's structures."]}}